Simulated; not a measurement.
{"formula": "Gd3TaO7", "space_group": "Pnma", "property": "band gap", "method": {"name": "HSE06, without phonons or spin–orbit coupling, but for the values that name the coupling", "program": "dft"}, "notes": ["That is with the moments along c, and is only an estimate, since a magnet's band edges may be other states in the two methods.", "The remaining notes are on the crystal's structure and ground state.", "r²SCAN can choose the wrong magnetic order, or give one to a crystal that really has none."], "caution": "The crystal's structure or ground state is in some doubt; see the notes after the results.", "structure": {"cell": {"a": 7.483, "b": 10.683, "c": 7.545}, "sites": [["Gd", "4c", 0.0131, 0.25, 0.2085], ["Gd", "8d", 0.2487, 0.0217, 0.5385], ["Ta", "4c", 0.0014, 0.25, 0.7495], ["O", "4c", 0.2477, 0.25, 0.6686], ["O", "8d", 0.0367, 0.1261, 0.9515], ["O", "8d", 0.0415, 0.6129, 0.4113], ["O", "8d", 0.2432, 0.617, 0.7703]], "relaxed_in": "r²SCAN", "starting_structure": "a calculated one from the Alexandria database"}, "values": {"band_gap_eV": 5.08, "gap_type": "direct", "valence_top_at": "Γ", "conduction_bottom_at": "Γ", "least_direct_gap_eV": 5.08, "band_gap_with_spin_orbit_eV": 5.03}, "ground_state": {"method": "r²SCAN", "program": "dft", "energy_above_hull_meV_per_atom": 6, "band_gap_eV": 3.86, "band_gap_with_spin_orbit_eV": 3.8, "magnetic_order": "antiferromagnetic", "kind_of_order_is_decided_in_this_method": false}, "notes_on_the_results": {"notes": ["The gap with spin–orbit coupling is HSE06's, less the 0.05 eV that the coupling takes from the gap in r²SCAN on this structure.", "The remaining notes are on the crystal's structure and ground state.", "The crystal lies 6 meV per atom above another structure of this formula, one from the Materials Project in space group C222_1.", "The magnetic order is undecided, since the lowest states are too close to rank with confidence.", "The gap depends on the order: in r²SCAN and on the same k-points, another state, with a net moment of 7.0 μB per formula unit, has a gap that is 0.17 eV narrower."], "on_the_method": {"known_error": "In our tests on 35 oxides of early transition metals to which it gave over 4 eV, HSE06's gap was always wider than the measured one, mostly an edge of absorption, by 1.0 eV on average."}}, "run_times": {"this_property": ["HSE06 single point with band energies (44 atoms, 8 k-points, bands at 4 k-points, spin-polarised): 1.9 min on 32 vCPUs (AMD EPYC)."]}}